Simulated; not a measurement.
{"material": "ZrO2 with Al on 3.12% of the cation sites, Gd on 3.12% of the cation sites and compensating vacancies on 1.56% of the O sites, stress-free", "series": ["ZrO2 with 1 X on cation sites, 1 Gd on cation sites and 1 anion vacancy, in a cell of 32 formula units, stress-free: the element X changes", "ZrO2 with 1 Al on cation sites, 1 X on cation sites and 1 anion vacancy, in a cell of 32 formula units, stress-free: the element X changes", "Fluorite oxides with 1 Al on cation sites, 1 Gd on cation sites and 1 anion vacancy, in a cell of 32 formula units, stress-free: the host changes", "ZrO2 with n Al on cation sites, n Gd on cation sites and n anion vacancies, in a cell of 32 formula units, stress-free: the number n changes"], "method": "Plane-wave PAW DFT in our DFT code, with static nuclei, in a neutral periodic cell of 32 formula units, Zr30AlGdO63. Structures were searched with the learned potential PET-MAD, which also proposed the steps, and relaxed on r²SCAN+rVV10's forces at the k-point (¼, ¼, ¼). Values in r²SCAN, PBEsol and LDA are each relaxed again in that functional, on its own lattice, and HSE06's are single points on the r²SCAN+rVV10 structures. Energies, gaps and charges are taken on four k-points that include Γ, after a search for lower electronic states, which also tries spin in the main method, and in the others if the gap is narrow. A gap is between the last filled and the first empty level there, a defect's included. The smooth cutoff is centred at 570 eV, or 510 eV in HSE06. The cell's edges are free and its angles held. The polar phase's long axis is a, its polar and spacer layers alternate along b, and its polar axis is c. Space groups are those of the pure oxides. The starting state was tested for a plateau by relaxing its atoms further, towards 0.001 eV/Å, and then its cell if they moved, and any fall of over 0.5 meV per formula unit was kept. The reversed states and any minimum on a route weren't tested so. The cations are in one fixed quasi-random arrangement. The 4f shell of Gd is held in the core. Coordinations are Hoppe's effective ones, with their weighted bond lengths. The dopants' and vacancies' sites aren't searched again in the reversed state, so it can differ in energy. Uniform reversal is a climbing elastic band on which the rows of anions along c are held in step, as is the ions' net shift along a and b. The atoms are otherwise free. A barrier is its top over the starting state. That top wasn't tested for a second unstable direction, so a lower way may lie beside it. The polarisation is half the charge that a reversal moves along c, by Berry phases. Those phases, and the images' and the reversed state's energies, are at (¼, ¼, ¼). The steepest slope is the field along c at which the band's own path would run downhill throughout. Nothing is relaxed in a field, so it only estimates the intrinsic coercive field. Real films switch by nuclei and moving walls, at lower fields. The free path holds no atoms, and its barrier depends on the cell's size. It was searched with PET-MAD, on which its way between the saddles rests. The other methods have only the saddle that is highest in the main one.", "known_errors": ["The checks against measurements give mean differences, for r²SCAN+rVV10 unless another method is named. Our marks were set beforehand. A value's is in brackets, and changes between compositions or stresses have to be within 50% of their size, with 80% going the right way.", "The polarisation by the tetragonal route, against spontaneous ones inferred from Y-doped HfO2 films: 12% off on 3 values (mark 20%). This met our marks.", "That polarisation, against √3 times the remanent one of (111) HfO2 films with Ce, Y or Zr: 2.1 times as large on 5 values (mark 20%); the changes are 46% off; 2 of 2 go the right way. This missed our marks. A remanent value counts only the part of a film that is polar and switches.", "The steepest slope of a uniform reversal's energy against its polarisation, on the route where it's least, against the coercive fields along c of (111) HfO2 films with Ce, Y or Zr: 7.7 times as large on 5 values (mark 50%). This missed our marks. Films switch by nuclei and moving walls.", "Barriers have no measured values. Other dopants weren't checked, nor the effects of vacancies or strain.", "VASP's r²SCAN+rVV10 differs by 4% on 22 barriers (of 74 meV per formula unit on average).", "In undoped crystals, on 24 barriers (of 106 meV per formula unit on average), the differences from the RPA are 5% for r²SCAN+rVV10, 7% for r²SCAN, 5% for PBEsol, 9% for LDA and 12% for HSE06.", "The free path is searched twice, the second time harder, and the lower sound one is kept. ", "Our DFT code warns that the Berry phases' mesh is coarse, but 2×2×4 k-points changed 15 polarisations by 0.3% at most.", "Another quasi-random arrangement of the dopants changed 48 uniform barriers by 11% on average, and 37 meV per formula unit at most."], "starting_state": {"r²SCAN+rVV10": {"a_b_c_A": [5.278, 5.072, 5.103], "volume_per_cation_site_A3": 34.15, "by_element": {"Al": {"coordination": 4.9, "bond_A": 1.882, "bader_charge_e": 2.58}, "Zr": {"coordination": 6.6, "bond_A": 2.14, "bader_charge_e": 2.69}, "Gd": {"coordination": 6.9, "bond_A": 2.293, "bader_charge_e": 2.21}, "O": {"coordination": 3.3, "bond_A": 2.132, "bader_charge_e": -1.36}}, "mean_anion_shifts_from_fluorite_A": {"tetragonal_along_a": 0.354, "polar_along_c": 0.25, "antipolar_along_c": 0.256}}, "gap_eV": {"r²SCAN+rVV10": 4.04, "HSE06": 5.19}}, "uniform_reversal": {"by the tetragonal structure": {"motion": "The threefold oxygens go back through their fluorite sites, and the same layers end polar.", "barrier_meV_per_formula_unit": {"r²SCAN+rVV10": 21.0, "r²SCAN": 25.8, "PBEsol": 21.2, "HSE06": 21.9}, "polarisation_uC_per_cm2": {"r²SCAN+rVV10": 43.8, "r²SCAN": 41.6, "PBEsol": 45.1, "LDA": 46.8}, "steepest_slope_as_a_field_there_and_back_MV_per_cm": {"r²SCAN+rVV10": [7.6, 7.1], "r²SCAN": [8.8, 7.4], "PBEsol": [7.7, 6.4], "LDA": [8.6, 9.0]}, "reversed_state's_energy_meV_per_formula_unit": {"r²SCAN+rVV10": 8.5, "r²SCAN": 9.2, "PBEsol": 8.6, "LDA": 7.8}, "r²SCAN+rVV10": {"tetragonal_minimum": "yes", "note": "A structure on the way lies below both polar states, so they're only metastable against it.", "anions'_mean_travel_against_the_cations_A": 0.482, "effective_charge_of_an_anion_over_that_travel_e": -1.96, "images": {"charge_switched_uC_per_cm2": [0.0, 6.0, 12.7, 21.3, 29.2, 37.2, 46.8, 55.6, 63.6, 71.4, 77.2, 82.4, 87.5], "energy_meV_per_formula_unit": [0.0, 4.9, 15.3, 21.0, 15.6, 4.0, -2.1, 4.0, 13.9, 18.3, 16.5, 11.7, 8.5], "largest_force_left_eV_per_A": 0.07}}, "top": {"r²SCAN+rVV10": {"a_b_c_A": [5.247, 5.095, 5.104], "volume_per_cation_site_A3": 34.11, "by_element": {"Al": {"coordination": 4.6, "bond_A": 1.861, "bader_charge_e": 2.58}, "Zr": {"coordination": 6.3, "bond_A": 2.135, "bader_charge_e": 2.69}, "Gd": {"coordination": 7.3, "bond_A": 2.314, "bader_charge_e": 2.22}, "O": {"coordination": 3.1, "bond_A": 2.126, "bader_charge_e": -1.36}}, "mean_anion_shifts_from_fluorite_A": {"tetragonal_along_a": 0.304, "polar_along_c": 0.124, "antipolar_along_c": 0.108}}, "gap_eV": {"r²SCAN+rVV10": 4.3, "HSE06": 5.45}}}, "with the layers changing roles": {"motion": "The spacer layers turn polar as the polar ones turn into spacers. Halfway is the Pbcn structure, or the tetragonal one where the antipolar shift vanishes.", "barrier_meV_per_formula_unit": {"r²SCAN+rVV10": 25.7, "r²SCAN": 23.6, "PBEsol": 26.7, "HSE06": 23.3}, "polarisation_uC_per_cm2": {"r²SCAN+rVV10": 44.1, "r²SCAN": 41.5, "PBEsol": 45.1, "LDA": 47.3}, "steepest_slope_as_a_field_there_and_back_MV_per_cm": {"r²SCAN+rVV10": [6.7, 4.9], "r²SCAN": [6.9, 4.4], "PBEsol": [6.8, 4.2], "LDA": [8.6, 6.2]}, "reversed_state's_energy_meV_per_formula_unit": {"r²SCAN+rVV10": 21.8, "r²SCAN": 20.3, "PBEsol": 21.8, "LDA": 23.2}, "antipolar_shift_near_halfway_A": {"r²SCAN+rVV10": 0.01, "r²SCAN": 0.01, "PBEsol": 0.01, "LDA": 0.01}, "r²SCAN+rVV10": {"anions'_mean_travel_against_the_cations_A": 0.487, "effective_charge_of_an_anion_over_that_travel_e": -1.96, "images": {"charge_switched_uC_per_cm2": [0.0, 2.5, 5.1, 10.4, 16.2, 22.5, 29.9, 38.0, 46.6, 57.5, 64.8, 71.4, 76.8, 82.9, 88.2], "energy_meV_per_formula_unit": [0.0, 0.9, 3.5, 10.8, 17.6, 20.2, 17.9, 10.6, 4.2, 9.2, 18.2, 24.4, 25.8, 23.6, 21.8], "largest_force_left_eV_per_A": 0.05}}, "top": {"r²SCAN+rVV10": {"a_b_c_A": [5.272, 5.102, 5.101], "volume_per_cation_site_A3": 34.3, "by_element": {"Al": {"coordination": 4.0, "bond_A": 1.794, "bader_charge_e": 2.57}, "Zr": {"coordination": 6.3, "bond_A": 2.134, "bader_charge_e": 2.69}, "Gd": {"coordination": 7.2, "bond_A": 2.313, "bader_charge_e": 2.22}, "O": {"coordination": 3.2, "bond_A": 2.124, "bader_charge_e": -1.36}}, "mean_anion_shifts_from_fluorite_A": {"tetragonal_along_a": 0.328, "polar_along_c": -0.169, "antipolar_along_c": 0.144}}, "gap_eV": {"r²SCAN+rVV10": 4.14, "HSE06": 5.27}}}, "across the cation planes": {"motion": "The threefold oxygens go on through a plane of cations, by the Pbcm structure. That moves charge the opposite way to the other two routes.", "barrier_meV_per_formula_unit": {"r²SCAN+rVV10": 115.7, "r²SCAN": 128.9, "PBEsol": 118.6, "LDA": 113.9, "HSE06": 147.7}, "polarisation_uC_per_cm2": {"r²SCAN+rVV10": 69.9, "r²SCAN": 71.4, "PBEsol": 69.6, "LDA": 69.3}, "steepest_slope_as_a_field_there_and_back_MV_per_cm": {"r²SCAN+rVV10": [11.9, 11.7], "r²SCAN": [12.7, 12.4], "PBEsol": [12.7, 12.5], "LDA": [12.9, 12.8]}, "reversed_state's_energy_meV_per_formula_unit": {"r²SCAN+rVV10": -0.3, "r²SCAN": -0.4, "PBEsol": -0.3, "LDA": -0.2}, "r²SCAN+rVV10": {"anions'_mean_travel_against_the_cations_A": 0.755, "effective_charge_of_an_anion_over_that_travel_e": -2.0, "images": {"charge_switched_uC_per_cm2": [0.0, 8.5, 18.7, 33.0, 50.1, 69.1, 88.6, 105.8, 120.2, 130.9, 139.8], "energy_meV_per_formula_unit": [0.0, 9.2, 27.4, 58.9, 98.2, 115.6, 99.3, 63.2, 29.0, 9.2, -0.3], "largest_force_left_eV_per_A": 0.08}}, "top": {"r²SCAN+rVV10": {"a_b_c_A": [5.275, 5.019, 5.026], "volume_per_cation_site_A3": 33.26, "by_element": {"Al": {"coordination": 4.9, "bond_A": 1.874, "bader_charge_e": 2.58}, "Zr": {"coordination": 6.2, "bond_A": 2.129, "bader_charge_e": 2.67}, "Gd": {"coordination": 6.8, "bond_A": 2.309, "bader_charge_e": 2.2}, "O": {"coordination": 3.1, "bond_A": 2.111, "bader_charge_e": -1.35}}, "mean_anion_shifts_from_fluorite_A": {"tetragonal_along_a": 0.351, "polar_along_c": 0.615, "antipolar_along_c": 0.615}}, "gap_eV": {"r²SCAN+rVV10": 3.92, "HSE06": 5.0}}}}, "easiest_uniform_route": {"r²SCAN+rVV10": "by the tetragonal structure", "r²SCAN": "with the layers changing roles", "PBEsol": "by the tetragonal structure", "HSE06": "by the tetragonal structure or with the layers changing roles (within 2 meV)"}, "lowest_free_path_found": {"search": "PET-MAD relaxed 14 paths, towards 3 reversed states. The one that was kept, by its r²SCAN+rVV10 top, began as the route by the tetragonal structure, taken as a moving front. It has 3 high summits in PET-MAD, of which r²SCAN+rVV10 refined 1.", "barrier_meV_per_formula_unit": {"r²SCAN+rVV10": 13.5, "r²SCAN": 13.4, "PBEsol": 14.6, "LDA": 10.5, "HSE06": 13.6}, "r²SCAN+rVV10": {"barrier_eV_per_cell": 0.43, "barrier_over_the_lowest_uniform_one": 0.64, "rows_of_oxygen_at_the_top": {"under a fifth of the way": 0, "on their way": 5, "over four fifths of the way": 3}}, "top": {"r²SCAN+rVV10": {"a_b_c_A": [5.255, 5.087, 5.112], "volume_per_cation_site_A3": 34.16, "by_element": {"Al": {"coordination": 3.9, "bond_A": 1.788, "bader_charge_e": 2.57}, "Zr": {"coordination": 6.4, "bond_A": 2.137, "bader_charge_e": 2.69}, "Gd": {"coordination": 7.5, "bond_A": 2.329, "bader_charge_e": 2.22}, "O": {"coordination": 3.2, "bond_A": 2.124, "bader_charge_e": -1.36}}, "mean_anion_shifts_from_fluorite_A": {"tetragonal_along_a": 0.313, "polar_along_c": -0.147, "antipolar_along_c": -0.124}}, "gap_eV": {"r²SCAN+rVV10": 4.34, "HSE06": 5.49}}}, "changes": {"from": "ZrO2, stress-free", "the barrier to uniform reversal by the tetragonal structure, in meV per formula unit": {"r²SCAN+rVV10": -21.2, "r²SCAN": -15.0, "PBEsol": -20.3, "HSE06": -19.2, "methods_agree_on_the_sign": "yes"}, "the barrier to uniform reversal with the layers changing roles, in meV per formula unit": "Not compared, as the two cases' bands pass by different structures halfway.", "the barrier to uniform reversal across the cation planes, in meV per formula unit": {"r²SCAN+rVV10": -13.4, "r²SCAN": -13.5, "PBEsol": -16.2, "LDA": -16.8, "HSE06": -16.1, "methods_agree_on_the_sign": "yes"}, "the barrier on the lowest free path found, in meV per formula unit": {"r²SCAN+rVV10": -28.7, "r²SCAN": -27.4, "PBEsol": -27.0, "LDA": -27.8, "HSE06": -27.3, "methods_agree_on_the_sign": "yes", "note": "The two paths differ in kind, as only one has its rows in step at its top."}, "the polarisation that reverses by the tetragonal structure, in μC/cm²": {"r²SCAN+rVV10": -9.9, "r²SCAN": -10.1, "PBEsol": -9.4, "LDA": -9.6, "methods_agree_on_the_sign": "yes"}, "the polarisation that reverses across the cation planes, in μC/cm²": {"r²SCAN+rVV10": 3.4, "r²SCAN": 3.6, "PBEsol": 3.4, "LDA": 3.2, "methods_agree_on_the_sign": "yes"}}, "r²SCAN+rVV10_structure_at_the_top_by_the_tetragonal_structure": {"cell_A": [[10.494, 0.0, 0.0], [0.0, 10.189, 0.0], [0.0, 0.0, 10.208]], "fractional_positions": {"Al": "0.0554 0.0303 0.0360", "Zr": "0.0061 0.0047 0.5031; 0.9962 0.2432 0.2519; 0.9848 0.2454 0.7595; 0.0090 0.5090 0.0065; 0.0035 0.5000 0.5026; 0.9957 0.7502 0.2527; 0.9950 0.7393 0.7437; 0.2533 0.9993 0.2641; 0.2342 0.0056 0.7617; 0.2569 0.2563 0.0042; 0.2516 0.2463 0.5092; 0.2392 0.5059 0.7559; 0.2504 0.7526 0.0054; 0.2530 0.7511 0.5089; 0.5106 0.0044 0.0089; 0.5074 0.0098 0.5059; 0.4928 0.2504 0.2610; 0.4853 0.2474 0.7531; 0.5035 0.4970 0.0140; 0.5071 0.5096 0.5084; 0.4890 0.7446 0.2595; 0.4859 0.7449 0.7587; 0.7478 0.9973 0.2546; 0.7334 0.0119 0.7526; 0.7592 0.2455 0.0054; 0.7589 0.2441 0.5007; 0.7475 0.4948 0.2614; 0.7399 0.5052 0.7619; 0.7398 0.7410 0.0220; 0.7568 0.7459 0.5089", "Gd": "0.2447 0.5028 0.2609", "O": "0.1631 0.1325 0.1390; 0.1076 0.1277 0.3855; 0.1380 0.1358 0.6422; 0.0955 0.1389 0.8978; 0.0891 0.3804 0.1418; 0.1468 0.3774 0.4104; 0.0771 0.3946 0.6605; 0.1632 0.3953 0.9040; 0.1348 0.6439 0.1272; 0.1003 0.6340 0.3872; 0.1399 0.6352 0.6325; 0.1020 0.6348 0.8780; 0.0864 0.8993 0.1528; 0.1590 0.8833 0.3975; 0.0867 0.8877 0.6465; 0.1365 0.8947 0.9070; 0.4096 0.1083 0.1430; 0.3568 0.1249 0.3872; 0.3883 0.1120 0.6355; 0.3475 0.1182 0.8863; 0.3540 0.3561 0.1449; 0.4062 0.3680 0.4065; 0.3281 0.3551 0.6591; 0.4118 0.3632 0.9011; 0.3963 0.6214 0.1320; 0.3630 0.6308 0.3939; 0.3906 0.6132 0.6394; 0.3470 0.6218 0.8852; 0.3366 0.8580 0.1538; 0.4079 0.8751 0.3987; 0.3288 0.8566 0.6622; 0.4105 0.8651 0.9060; 0.6580 0.1235 0.1307; 0.6091 0.1337 0.3822; 0.6366 0.1429 0.6310; 0.5972 0.1358 0.8834; 0.5956 0.3819 0.1555; 0.6560 0.3895 0.4095; 0.5779 0.4016 0.6660; 0.6649 0.3955 0.9122; 0.6404 0.6227 0.1434; 0.6081 0.6385 0.3898; 0.6430 0.6397 0.6402; 0.5975 0.6360 0.8921; 0.5920 0.8782 0.1515; 0.6648 0.8938 0.4109; 0.5790 0.8962 0.6611; 0.6825 0.8976 0.9133; 0.9180 0.1088 0.1173; 0.8587 0.1155 0.3742; 0.8890 0.1155 0.6251; 0.8439 0.1302 0.8678; 0.8389 0.3474 0.1607; 0.9041 0.3603 0.4001; 0.8263 0.3578 0.6562; 0.9079 0.3763 0.9006; 0.8903 0.6070 0.1373; 0.8527 0.6154 0.3872; 0.8918 0.6123 0.6338; 0.8547 0.6513 0.8833; 0.8387 0.8496 0.1582; 0.9115 0.8576 0.4113; 0.8363 0.8569 0.6761"}}, "run_times": ["tighter r²SCAN+rVV10 relaxations of the phases in our DFT code, 12 runs (95 atoms): 37 to 290 s each on 8 vCPUs (AMD EPYC, Intel Xeon).", "one route's r²SCAN+rVV10 relaxations and elastic bands in our DFT code, with starts and steps from PET-MAD, 3 runs (95 atoms): 497 to 5,233 s each on 8 vCPUs (AMD EPYC, Intel Xeon).", "a search for paths with PET-MAD, and its r²SCAN+rVV10 saddles in our DFT code, 2 runs (95 atoms): 1,119 to 1,952 s each on 16 vCPUs (Intel Xeon).", "r²SCAN+rVV10 single points in our DFT code, with a search for lower electronic states and Bader charges (95 atoms): 1,583 s on 8 vCPUs (AMD EPYC).", "the phases, bands and saddle relaxed again in r²SCAN, in our DFT code, with steps from PET-MAD (95 atoms): 1,697 s on 8 vCPUs (Intel Xeon).", "tighter r²SCAN relaxations of the phases in our DFT code (95 atoms): 230 s on 8 vCPUs (Intel Xeon).", "r²SCAN single points in our DFT code, with a search for lower electronic states (95 atoms): 1,318 s on 8 vCPUs (Intel Xeon).", "the phases, bands and saddle relaxed again in PBEsol, in our DFT code, with steps from PET-MAD (95 atoms): 1,307 s on 8 vCPUs (Intel Xeon).", "tighter PBEsol relaxations of the phases in our DFT code (95 atoms): 146 s on 8 vCPUs (AMD EPYC).", "PBEsol single points in our DFT code, with a search for lower electronic states (95 atoms): 358 s on 8 vCPUs (Intel Xeon).", "the phases, bands and saddle relaxed again in LDA, in our DFT code, with steps from PET-MAD (95 atoms): 1,711 s on 8 vCPUs (Intel Xeon).", "tighter LDA relaxations of the phases in our DFT code (95 atoms): 351 s on 8 vCPUs (Intel Xeon).", "LDA single points in our DFT code, with a search for lower electronic states (95 atoms): 463 s on 8 vCPUs (Intel Xeon).", "HSE06 single points in our DFT code, with a search for lower electronic states (95 atoms): 1,898 s on 16 vCPUs (AMD EPYC).", "r²SCAN+rVV10 single points in our DFT code, with a search for lower electronic states and Berry phases (95 atoms): 3,530 s on 8 vCPUs (Intel Xeon).", "r²SCAN single points in our DFT code, with a search for lower electronic states and Berry phases (95 atoms): 1,425 s on 8 vCPUs (AMD EPYC).", "PBEsol single points in our DFT code, with a search for lower electronic states and Berry phases (95 atoms): 1,920 s on 8 vCPUs (Intel Xeon).", "LDA single points in our DFT code, with a search for lower electronic states and Berry phases (95 atoms): 855 s on 8 vCPUs (AMD EPYC).", "r²SCAN+rVV10 single points in our DFT code, with a search for lower electronic states, 2 runs (95 atoms): 241 to 266 s each on 8 vCPUs (Intel Xeon)."]}